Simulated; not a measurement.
{"formula": "ScZr2Ni4Si4", "space_group": "Immm", "property": "electric field gradients and quadrupole couplings", "method": {"name": "r²SCAN", "program": "our DFT code", "known_error": "In our tests on 74 crystals, 83 quadrupole couplings of various elements lay typically 10% from the measured ones, and within 25% four times in five, though small ones can be far off."}, "notes": ["The gradients are for atoms at rest. Vzz is the tensor's principal value of largest size. A coupling is the size of eQVzz/h, for the isotope's tabulated quadrupole moment Q (Stone, IAEA, INDC(NDS)-0833, 2021). A site's number counts its element's sites in the structure's order.", "The gradient at Ni is less sure than the known error says. In our repeats of gradients over 0.3 × 10²¹ V/m² that passed our other checks, our DFT code's and VASP's sizes differed by over a quarter at 17 of 48 sites of Ni and 12 of 44 of Ir, against 4% of all others."], "caution": "Some of these results are doubtful; see the notes after them.", "values": {"sites": {"Sc": {"Vzz_1e21_V_per_m2": 0.79, "asymmetry": 0.21, "Vzz_axis": "along a", "isotope": "45Sc", "quadrupole_coupling_size_MHz": 4.21, "highest_NQR_line_MHz": 0.897}, "Zr": {"Vzz_1e21_V_per_m2": -4.55, "asymmetry": 0.89, "isotope": "91Zr", "quadrupole_coupling_size_MHz": 19.3, "highest_NQR_line_MHz": 5.21}, "Ni": {"Vzz_1e21_V_per_m2": -1.95, "asymmetry": 0.77, "isotope": "61Ni", "quadrupole_coupling_size_MHz": 7.64, "highest_NQR_line_MHz": 4.19}, "Si1": {"Vzz_1e21_V_per_m2": 2.83, "asymmetry": 0.26}, "Si2": {"Vzz_1e21_V_per_m2": -2.1, "asymmetry": 0.08}}}, "structure": {"cell": {"a": 3.857, "b": 6.379, "c": 12.7}, "sites": [["Sc", "2a", 0, 0, 0], ["Zr", "4j", 0.5, 0, 0.3733], ["Ni", "8l", 0, 0.301, 0.3232], ["Si", "4h", 0, 0.193, 0.5], ["Si", "4i", 0, 0, 0.2146]], "relaxed_in": "r²SCAN", "starting_structure": "a calculated one from the Open Quantum Materials Database"}, "ground_state": {"method": "r²SCAN", "program": "our DFT code", "energy_above_hull_meV_per_atom": 11, "magnetic_order": "none"}, "notes_on_the_results": {"notes": ["At Zr, Ni, Si1 and Si2, a coarser mesh of k-points may change the gradient by up to a quarter, or by 0.04 × 10²¹ V/m² where it is small.", "Where the asymmetry is near 1, Vzz's sign and axis say little."]}, "run_times": {"this_property": ["Our DFT code, r²SCAN single point with electric field gradients, 2 runs (11 atoms): 7 s (648 k-points) and 18 s (1,280 k-points) on 16 vCPUs (AMD EPYC)."]}}